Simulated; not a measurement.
{"material": "amorphous SiO₂/largely crystalline HfO₂ with an oxide layer of 50% Al and 50% Lu", "family": "dipole layers between amorphous silica and largely crystalline hafnia", "design": {"dopant": "Al", "codopant": "Lu", "share": 50}, "added_cations_1e14_per_cm2": {"Al": 3.63, "Lu": 3.63}, "method": "Learned potentials made this structure. NEP89 quenched the two films, and PET-MAD relaxed them, and then, with every mass set to 25 u, melted the middle of the stack at 5000 K, held it at 3200 K for 4.5 ps, cooled it to 1400 K in 9 ps and then to 100 K, and relaxed it. r²SCAN at 500 eV (PAW, Γ point, dipole correction) then relaxed it for up to 12 steps, towards 0.12 eV/Å. Atoms tagged 0 stayed where the potentials put them, and those tagged 2 moved as one body. The undoped stacks' and crystalline oxides' values were calculated beforehand in the DFT code, with the same PAW files. A threshold shift is the vacuum step of a blank, which is the same stack with a layer of HfO₂, less this stack's.", "check_against_measurements": "This method missed its check: for six elements, differences between mean shifts were 0.32 V off, where 0.25 was allowed and predicting no change gives 0.44. That supports a large change's direction, and not its size. The other quantities are unchecked. Measured with Al alone, in other stacks: +40 mV for each 10¹⁴/cm² (Suarez-Segovia et al., IEEE Electron Device Letters), and +0.12 V for 0.56 nm of its oxide (Zheng et al., IEEE Transactions on Electron Devices, 2022). No measured shift was compared for Lu.", "limits": "There is no silicon channel, gate metal or fixed charge, and the layer was put at the interface by hand. The potentials have no explicit long-range electrostatics. PET-MAD's energies favour large dipoles more than r²SCAN's do, so it probably exaggerates differences between layers. The slab's free faces can set its gap. The melt's height is fixed by an assumed volume for each oxide, which the added thickness mostly repeats.", "note": "This is one small glass. Its step scatters from glass to glass by 0.6 to 1.2 V, depending on the layer, so only the mean of many is a prediction. A state's shares are as the DFT code divides it among the atoms, and another division would give other shares.", "zero_of_the_shifts": "The blank only adds HfO₂ to HfO₂, which should shift nothing, yet its vacuum step lies 0.26 ± 0.05 V from that of the stack with no layer, for an unknown cause. So the zero of these shifts is unsure by about that much, and those from the blank were mostly more negative than the measured ones. This layer's mean shift is negative from the blank and positive from the stack with no layer, so the calculation doesn't show which way it moves a threshold.", "threshold_shift_of_all_cells_V": {"mean": -0.135, "standard_error": 0.084, "cells": 128, "mean_from_the_stack_with_no_layer": 0.13}, "r2SCAN": {"vacuum_step_hafnia_less_silica_eV": -3.201, "slab_gap_eV": 3.239, "highest_filled_state_shares": {"O": 0.91, "Si": 0.03, "Hf": 0.0, "Lu": 0.06, "Al": 0.0}, "lowest_empty_state_shares": {"O": 0.4, "Si": 0.0, "Hf": 0.6, "Lu": 0.0, "Al": 0.0}, "threshold_shift_V": 1.257, "largest_force_left_eV_per_angstrom": 0.091, "dopants": {"Al": {"effective_coordination_number": 3.99, "oxygen_bond_angstrom": 1.777, "share_of_its_oxygens_on_Si": 0.4, "share_of_its_oxygens_on_Hf": 0.67}, "Lu": {"effective_coordination_number": 5.69, "oxygen_bond_angstrom": 2.235, "share_of_its_oxygens_on_Si": 0.71, "share_of_its_oxygens_on_Hf": 0.33}}, "Si_O_Si_bridges": 39, "oxygens_on_one_Si": 18, "O_O_bonds": 0}, "structure_from_the_learned_potentials": {"cell_angstrom": [10.5, 10.5, 29.0], "elements": "O O O O O Si Si O Si Si Si Si O O O O O O Si O O O Si O Si Si O Si Si O O O O O O Si O O O O Si O O O O Si Si Si O O O Si Si Si O O O O O O O Si O O O Si O O Si Si O O Hf Hf O Hf Hf O Hf O O O O O Hf O O O O Hf O O Hf Hf Hf Hf Hf O Hf O O Hf Hf O O O O O O O O Hf O O Hf O Hf O O O O O Hf O O Hf O O O O O Hf O O O O Hf O Hf O O O Hf O O Lu O O O O O O Al O O Lu O O Lu Al Al O Lu Al", "tags": "11100010101011010011110001001100010111001110101101010011110111000111000021212112221112111112212111112221211122222222222121111112212221112112122211111111111111111111", "positions_angstrom": [[6.973, 0.616, 9.626], [1.34, 7.7, 10.025], [6.725, 9.395, 12.453], [3.056, 2.138, 5.438], [9.836, 2.84, 7.731], [6.588, 8.017, 8.688], [9.464, 6.555, 12.481], [6.633, 6.939, 7.484], [2.756, 8.212, 9.456], [5.746, 5.693, 6.996], [0.804, 3.301, 16.301], [9.728, 3.36, 6.177], [9.019, 10.265, 10.877], [1.827, 4.513, 15.866], [7.892, 8.933, 8.533], [2.303, 1.241, 12.266], [4.562, 0.267, 6.606], [6.863, 2.815, 7.671], [6.665, 7.897, 11.899], [4.192, 1.151, 14.196], [9.259, 0.15, 16.564], [6.621, 7.576, 10.278], [1.737, 2.535, 6.272], [1.404, 1.349, 7.348], [3.181, 6.99, 6.851], [0.73, 6.157, 10.184], [0.522, 5.616, 8.68], [4.098, 9.515, 7.472], [8.824, 9.714, 15.315], [4.003, 9.666, 12.859], [2.936, 9.624, 8.624], [5.341, 8.984, 8.361], [10.031, 4.957, 6.302], [5.55, 5.678, 16.055], [1.696, 6.51, 6.45], [8.82, 0.7, 12.243], [3.78, 8.333, 10.67], [2.449, 7.726, 12.852], [3.284, 7.019, 8.486], [5.412, 4.876, 8.357], [3.772, 0.786, 12.647], [0.589, 1.851, 9.77], [7.88, 7.043, 12.674], [1.871, 3.975, 7.04], [0.073, 3.696, 17.731], [6.883, 3.196, 6.076], [1.28, 8.236, 13.842], [2.691, 4.326, 14.437], [3.531, 8.483, 6.35], [3.278, 5.78, 14.166], [0.426, 2.668, 5.316], [3.857, 8.166, 12.243], [5.512, 3.273, 8.471], [0.095, 1.511, 8.304], [9.779, 6.435, 10.905], [9.711, 5.176, 13.261], [1.497, 5.001, 10.971], [10.426, 7.684, 13.162], [6.562, 4.777, 5.947], [4.91, 1.154, 11.562], [7.445, 1.591, 11.999], [8.375, 10.292, 9.322], [9.449, 0.382, 8.206], [4.343, 6.039, 6.271], [8.344, 2.953, 5.469], [6.302, 1.52, 10.81], [5.787, 2.863, 10.015], [5.218, 7.316, 12.521], [0.892, 5.282, 7.142], [4.426, 1.811, 6.229], [4.299, 2.592, 7.652], [5.72, 2.302, 5.381], [7.347, 1.722, 23.254], [0.181, 2.746, 19.544], [2.094, 0.579, 23.673], [0.398, 7.824, 19.558], [3.846, 1.729, 23.253], [5.667, 6.817, 19.666], [5.451, 10.45, 18.342], [2.091, 5.833, 23.681], [0.343, 2.982, 21.675], [9.094, 8.272, 23.622], [4.296, 3.774, 17.754], [7.343, 9.719, 18.249], [3.946, 2.887, 19.472], [5.598, 0.579, 23.676], [5.739, 1.639, 19.429], [6.082, 2.687, 16.039], [0.228, 6.555, 17.853], [7.297, 2.932, 19.589], [0.491, 0.967, 18.749], [0.341, 5.508, 21.866], [3.841, 6.983, 23.251], [4.264, 2.038, 16.147], [9.094, 9.64, 22.144], [5.578, 5.421, 18.162], [7.39, 8.071, 19.502], [5.518, 4.18, 20.015], [2.053, 10.366, 18.259], [7.327, 9.103, 15.326], [9.091, 5.831, 23.684], [0.343, 1.725, 23.254], [5.595, 9.644, 22.148], [8.688, 1.637, 19.14], [5.593, 5.835, 23.68], [3.542, 1.301, 18.195], [3.864, 6.554, 17.838], [3.798, 9.194, 18.096], [7.346, 0.257, 21.856], [5.593, 3.021, 23.628], [9.094, 3.017, 23.636], [2.093, 9.646, 22.145], [2.09, 8.274, 23.617], [0.343, 8.234, 21.664], [7.344, 6.98, 23.253], [0.343, 0.261, 21.858], [9.093, 4.39, 22.161], [7.353, 2.98, 21.675], [5.59, 8.275, 23.623], [0.781, 8.928, 17.724], [3.844, 8.235, 21.665], [9.52, 8.232, 15.58], [9.048, 5.433, 18.128], [2.05, 9.497, 20.016], [1.227, 9.782, 14.222], [3.666, 6.815, 15.808], [1.815, 3.394, 13.5], [7.348, 8.229, 21.666], [3.843, 5.507, 21.868], [2.049, 3.484, 19.867], [3.847, 0.261, 21.86], [5.594, 4.395, 22.158], [2.095, 3.02, 23.628], [5.548, 9.287, 20.05], [9.146, 4.108, 19.969], [7.321, 4.232, 18.083], [0.342, 6.982, 23.25], [9.047, 6.814, 19.716], [3.817, 7.784, 19.571], [9.092, 0.574, 23.674], [9.266, 9.386, 19.814], [7.346, 5.507, 21.867], [2.091, 4.393, 22.157], [3.845, 2.982, 21.671], [1.663, 7.521, 15.358], [1.13, 2.962, 11.378], [7.31, 4.687, 14.397], [9.007, 0.034, 13.838], [4.788, 8.18, 15.211], [4.149, 3.628, 14.793], [10.041, 1.782, 12.408], [9.055, 5.547, 16.079], [9.047, 0.072, 18.367], [2.085, 6.892, 19.933], [1.751, 1.946, 16.165], [0.848, 1.327, 14.067], [5.226, 0.28, 16.402], [7.385, 6.823, 17.737], [7.425, 6.896, 15.489], [0.364, 7.682, 16.528], [5.865, 4.151, 15.15], [10.092, 3.079, 15.21], [5.631, 9.896, 14.385], [9.036, 4.434, 14.669]]}, "structure_after_r2SCAN": {"cell_angstrom": [10.5, 10.5, 29.0], "elements": "O O O O O Si Si O Si Si Si Si O O O O O O Si O O O Si O Si Si O Si Si O O O O O O Si O O O O Si O O O O Si Si Si O O O Si Si Si O O O O O O O Si O O O Si O O Si Si O O Hf Hf O Hf Hf O Hf O O O O O Hf O O O O Hf O O Hf Hf Hf Hf Hf O Hf O O Hf Hf O O O O O O O O Hf O O Hf O Hf O O O O O Hf O O Hf O O O O O Hf O O O O Hf O Hf O O O Hf O O Lu O O O O O O Al O O Lu O O Lu Al Al O Lu Al", "tags": "11100010101011010011110001001100010111001110101101010011110111000111000021212112221112111112212111112221211122222222222121111112212221112112122211111111111111111111", "positions_angstrom": [[6.959, 0.617, 9.571], [1.3, 7.75, 10.0], [6.69, 9.292, 12.359], [3.056, 2.138, 5.438], [9.836, 2.84, 7.731], [6.588, 8.017, 8.688], [9.406, 6.452, 12.358], [6.633, 6.939, 7.484], [2.732, 8.214, 9.424], [5.746, 5.693, 6.996], [0.715, 3.166, 16.077], [9.728, 3.36, 6.177], [8.987, 10.238, 10.836], [1.73, 4.398, 15.689], [7.892, 8.933, 8.533], [2.196, 1.089, 12.131], [4.562, 0.267, 6.606], [6.863, 2.815, 7.671], [6.637, 7.791, 11.833], [4.089, 1.037, 14.034], [9.226, -0.055, 16.434], [6.626, 7.479, 10.236], [1.737, 2.535, 6.272], [1.404, 1.349, 7.348], [3.181, 6.99, 6.851], [0.675, 6.223, 10.148], [0.522, 5.616, 8.68], [4.098, 9.515, 7.472], [8.796, 9.552, 15.156], [3.937, 9.535, 12.778], [2.936, 9.624, 8.624], [5.341, 8.984, 8.361], [10.031, 4.957, 6.302], [5.474, 5.445, 15.838], [1.696, 6.51, 6.45], [8.752, 0.664, 12.177], [3.804, 8.264, 10.599], [2.431, 7.584, 12.741], [3.284, 7.019, 8.486], [5.412, 4.876, 8.357], [3.673, 0.649, 12.493], [0.58, 1.838, 9.768], [7.836, 6.944, 12.659], [1.871, 3.975, 7.04], [-0.037, 3.491, 17.513], [6.883, 3.196, 6.076], [1.258, 8.089, 13.717], [2.629, 4.207, 14.284], [3.531, 8.483, 6.35], [3.248, 5.643, 13.999], [0.426, 2.668, 5.316], [3.841, 8.035, 12.152], [5.512, 3.273, 8.471], [0.095, 1.511, 8.304], [9.672, 6.467, 10.773], [9.648, 5.012, 13.027], [1.418, 5.105, 11.008], [10.406, 7.531, 13.052], [6.562, 4.777, 5.947], [4.83, 1.001, 11.424], [7.335, 1.501, 11.992], [8.362, 10.294, 9.285], [9.449, 0.382, 8.206], [4.343, 6.039, 6.271], [8.344, 2.953, 5.469], [6.237, 1.465, 10.753], [5.748, 2.847, 10.023], [5.201, 7.191, 12.446], [0.892, 5.282, 7.142], [4.426, 1.811, 6.229], [4.299, 2.592, 7.652], [5.72, 2.302, 5.381], [7.219, 1.392, 23.015], [0.074, 2.514, 19.299], [1.966, 0.248, 23.434], [0.277, 7.52, 19.323], [3.719, 1.399, 23.015], [5.546, 6.527, 19.448], [5.317, 10.184, 18.127], [1.964, 5.502, 23.442], [0.216, 2.652, 21.436], [8.966, 7.942, 23.384], [4.171, 3.509, 17.534], [7.224, 9.474, 18.059], [3.814, 2.619, 19.246], [5.471, 0.248, 23.438], [5.637, 1.372, 19.186], [5.996, 2.48, 15.798], [0.109, 6.278, 17.619], [7.193, 2.663, 19.344], [0.438, 0.711, 18.627], [0.214, 5.177, 21.628], [3.714, 6.652, 23.012], [4.163, 1.873, 15.964], [8.967, 9.31, 21.906], [5.474, 5.153, 17.926], [7.256, 7.782, 19.256], [5.403, 3.893, 19.784], [1.931, 10.076, 18.037], [7.286, 9.002, 15.164], [8.964, 5.5, 23.445], [0.216, 1.395, 23.015], [5.468, 9.313, 21.909], [8.601, 1.375, 18.934], [5.466, 5.504, 23.442], [3.406, 1.02, 18.04], [3.761, 6.277, 17.618], [3.669, 8.901, 17.822], [7.219, -0.073, 21.617], [5.466, 2.69, 23.389], [8.967, 2.687, 23.398], [1.966, 9.316, 21.906], [1.963, 7.943, 23.378], [0.216, 7.903, 21.425], [7.217, 6.649, 23.014], [0.216, -0.07, 21.62], [8.966, 4.059, 21.923], [7.226, 2.65, 21.436], [5.463, 7.944, 23.384], [0.636, 8.653, 17.537], [3.717, 7.904, 21.426], [9.438, 8.043, 15.392], [8.905, 5.191, 17.854], [1.961, 9.181, 19.785], [1.208, 9.625, 14.122], [3.656, 6.678, 15.62], [1.758, 3.271, 13.36], [7.221, 7.899, 21.428], [3.715, 5.176, 21.629], [1.936, 3.268, 19.679], [3.72, -0.07, 21.622], [5.466, 4.064, 21.92], [1.968, 2.69, 23.39], [5.394, 8.99, 19.816], [9.009, 3.834, 19.747], [7.206, 3.968, 17.843], [0.215, 6.651, 23.012], [8.913, 6.532, 19.476], [3.684, 7.498, 19.326], [8.965, 0.243, 23.436], [9.147, 9.104, 19.611], [7.218, 5.176, 21.628], [1.964, 4.063, 21.918], [3.718, 2.652, 21.433], [1.629, 7.355, 15.216], [0.982, 3.055, 11.335], [7.206, 4.466, 14.102], [9.011, -0.079, 13.721], [4.906, 7.972, 15.077], [4.057, 3.476, 14.632], [9.922, 1.786, 12.348], [8.901, 5.375, 15.823], [8.932, -0.2, 18.196], [1.962, 6.586, 19.684], [1.675, 1.825, 15.969], [0.808, 1.167, 13.888], [5.11, 0.102, 16.229], [7.246, 6.594, 17.511], [7.257, 6.775, 15.21], [0.259, 7.419, 16.313], [5.793, 3.936, 14.895], [10.008, 2.948, 14.998], [5.588, 9.802, 14.233], [8.923, 4.258, 14.411]]}, "run_times": ["melt and quench of 2 cells with the learned potential PET-MAD, 64 runs (164 atoms): 1,995 to 9,779 s each on 4 vCPUs (AMD EPYC, Intel Xeon).", "r²SCAN relaxation, 128 runs (164 atoms): 112 to 1,323 s each on 16 vCPUs (AMD EPYC, Intel Xeon).", "HSE06 single point, 4 runs (164 atoms): 465 to 847 s each on 16 vCPUs (AMD EPYC, Intel Xeon)."]}